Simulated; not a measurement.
{"formula": "Cs3Pb2Br4Cl3", "space_group": "Imm2", "property": "spin–orbit splittings at the band edges", "method": {"name": "r²SCAN with spin–orbit coupling", "program": "dft", "known_error": "In our tests on 11 semiconductors with no atom heavier than tellurium, r²SCAN's split-off energies were typically 5% under the measured ones (in Carrier and Wei, arXiv:cond-mat/0403409), while its gaps are usually too narrow, and its spin splittings have had only one test against measurement (Sakano et al., arXiv:1205.3005)."}, "notes": ["The bands, and so the gap, were made self-consistent with spin–orbit coupling, with no atom moved.", "Coordinates of k are in the reciprocal axes of the conventional cell.", "The remaining notes are on the crystal's structure and ground state.", "Without spin–orbit coupling, the gap in r²SCAN+rVV10 of a halide of Tl or Pb is typically about 10% too narrow.", "With spin–orbit coupling a gap in r²SCAN+rVV10 is usually too narrow, so it needn't be nearer the real one than the gap without."], "caution": "Some of these results are doubtful; see the notes after them.", "values": {"r²SCAN_gap_without_the_coupling_eV": 2.45, "r²SCAN_gap_with_the_coupling_eV": 1.53, "valence_top_at": "zone-boundary point k = (0.5, 0, 0.5)", "conduction_bottom_at": "near k = (0.49, 0.45, 0.5)", "valence_spin_splitting_meV": 0, "valence_spin_splitting_coefficient_α_eV_Å": 0.1, "conduction_spin_splitting_meV": 8, "conduction_spin_splitting_coefficient_α_eV_Å": 0.34}, "structure": {"cell": {"a": 5.625, "b": 29.008, "c": 5.858}, "sites": [["Cs", "2a", 0, 0, 0], ["Cs", "4d", 0, 0.178, 0.0504], ["Pb", "4d", 0, 0.4016, 0.0464], ["Br", "4d", 0, 0.2997, 0.0457], ["Br", "4d", 0, 0.4089, 0.5471], ["Cl", "2b", 0, 0.5, 0.0589], ["Cl", "4d", 0, 0.0958, 0.554]], "relaxed_in": "r²SCAN+rVV10", "starting_structure": "a calculated one from the Alexandria database"}, "ground_state": {"method": "r²SCAN+rVV10", "program": "dft", "energy_above_hull_meV_per_atom": 26, "magnetic_order": "none"}, "notes_on_the_results": {"notes": ["r²SCAN's gap with the coupling, 1.53 eV, is well under HSE06's, 2.74, which can make the spin splittings many times too large.", "Without the coupling, neither edge is a threefold level that lies clear of the other bands, so no split-off energy is given.", "Spins at the valence edge: the band's two branches lie within 1 meV of each other. Near the zone-boundary point k = (0.5, 0, 0.5) they part by 2αk, with a linear coefficient α of 0.10 eV Å along [1 0 0] and next to nothing across it. The spins keep mostly to one axis, along [0 1 0]. Their component along it makes up 100% of their squared length, with each direction of k weighted by its splitting squared. Rashba's pattern makes up 50% of the spins' squared length, with the same weights.", "Spins at the conduction edge: the band's two branches lie 8.0 meV apart. The edge lies 0.098 Å⁻¹ from the zone-boundary point k = (0.5, 0, 0.5), where time reversal makes them meet, and 1.6 meV lower than the band there. Near that point they part by 2αk, with a linear coefficient α of 0.34 eV Å along [1 0 0] and next to nothing across it. The edge was found in a direction in which α is under 0.05 eV Å. The spins keep mostly to one axis, along [0 1 0]. Their component along it makes up 100% of their squared length, with each direction of k weighted by its splitting squared. Rashba's pattern makes up 50% of the spins' squared length, with the same weights."]}, "run_times": {"this_property": ["r²SCAN single point, 2 runs (12 atoms): 14 s (25 k-points) and 34 s (80 k-points) on 4 vCPUs (Intel Xeon).", "r²SCAN single point with band energies (12 atoms, 25 k-points, bands at 42 k-points): 18 s on 16 vCPUs (Intel Xeon).", "r²SCAN single point with band energies (12 atoms, 25 k-points, bands at 10 k-points): 26 s on 4 vCPUs (Intel Xeon).", "r²SCAN+SOC single point with band energies (12 atoms, 25 k-points, with a search for the band edges over many further k-points): 79 s on 16 vCPUs (Intel Xeon).", "Together these used 31 vCPU-minutes."]}}